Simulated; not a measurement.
{"formula": "TaB2", "space_group": "P6/mmm", "property": "the elastic constants, and the bulk, shear and Young's moduli", "method": {"name": "small strains, starting from the crystal as relaxed in revPBE+D3", "program": "our DFT code", "run_in": "revPBE+D3", "as_run": ["Our DFT code strained the relaxed crystal, in revPBE+D3."], "in_general": "The cell is strained slightly along each independent direction, its atoms are relaxed, and the elastic constants are read from the stresses, in the ground state's own method and magnetic order. The moduli are Hill's means for a dense polycrystal at 0 K. They say how a perfect crystal gives at first, and nothing of when it yields or breaks. Our DFT code, VASP or ABINIT gives the forces and stresses, and our own scripts fit the constants to them. Outside our DFT code they also relax the atoms, and they correct VASP's stress for its cutoff."}, "notes": ["Our DFT code strained the relaxed crystal, in revPBE+D3."], "structure": {"cell": {"a": 3.066, "c": 3.273}, "sites": [["Ta", "1a", 0, 0, 0], ["B", "2d", "1/3", "2/3", 0.5]], "relaxed_in": "revPBE+D3", "starting_structure": "a measured one from the Crystallography Open Database"}, "values": {"bulk_modulus_in_GPa": 325, "shear_modulus_in_GPa": 223, "Young's_modulus_in_GPa": 544}, "notes_on_the_results": {"notes": ["Elastic constants in GPa (atoms relaxed under strains of about 2%, x along a and y in the plane of a and b): C₁₁ = 651, C₁₂ = 142, C₁₃ = 219, C₃₃ = 476, C₄₄ = 244.", "A polycrystal, by Hill's mean: bulk modulus 325 GPa, shear modulus 223 GPa, Young's modulus 544 GPa, Poisson's ratio 0.22."]}, "run_times": {"this_calculation": ["Our DFT code, revPBE+D3 relaxation in a fixed cell for the elastic constants, 2 runs (3 atoms, 12,672 k-points, 1 step): 3 to 9 s each on 4 vCPUs (Intel Xeon).", "Our DFT code, revPBE+D3 relaxation in a fixed cell for the elastic constants, 2 runs (3 atoms, 12,672 k-points, 3 steps): 15 to 29 s each on 16 vCPUs.", "Together these used 13 vCPU-minutes."]}}